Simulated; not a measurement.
{"formula": "Pd8SnSb2", "space_group": "C2/m", "property": "Mössbauer parameters", "of": {"nucleus": "121Sb"}, "method": {"name": "r²SCAN", "program": "dft", "known_error": "In our tests its isomer shifts missed 16 measured ones by 0.5 mm/s on average, and its quadrupole couplings missed 83 measured ones of various elements, three of them Sb's, by 10% in the median."}, "notes": ["The parameters are for atoms at rest. Velocities are for the γ ray of 37.13 keV. The coupling is eQVzz, for the ground level's tabulated quadrupole moment Q of −543 mb (Stone, IAEA, INDC(NDS)-0833, 2021).", "The isomer shift is against InSb, from the density at the nucleus by a straight line that is fitted to the measured shifts of 16 sites. In our tests that line put InSb itself at +0.47 mm/s, and not at zero. How well it ranks similar crystals hasn't been tested.", "Spin–orbit coupling is left out, which can move the gradients at and beside Sn and Sb. In our tests it moved some heavy elements' by next to nothing, and Bi's in Bi₂Se₃ by over half."], "values": {"sites": {"Sb": {"isomer_shift_mm_per_s": 1.34, "quadrupole_coupling_mm_per_s": 3.22, "Vzz_1e21_V_per_m2": -7.34, "asymmetry": 0.73, "Vzz_axis": "towards a neighbouring Pd"}}}, "structure": {"cell": {"a": 14.786, "b": 4.154, "c": 6.422, "beta": 110.57}, "sites": [["Pd", "4i", 0.0892, 0, 0.453], ["Pd", "4i", 0.1724, 0, 0.9316], ["Pd", "4i", 0.3341, 0, 0.7612], ["Pd", "4i", 0.4688, 0, 0.2424], ["Sn", "2a", 0, 0, 0], ["Sb", "4i", 0.3073, 0, 0.3291]], "relaxed_in": "r²SCAN", "starting_structure": "a calculated one from the Alexandria database"}, "ground_state": {"method": "r²SCAN", "program": "dft", "energy_above_hull_meV_per_atom": 30, "magnetic_order": "none"}, "notes_on_the_results": {"notes": ["By Löwdin's projections, Sb's valence shell holds 1.56 s and 3.28 p electrons, of which the p orbital along the axis of Vzz holds 1.14 electrons, and the two across it 1.07 each on average. These counts move charge from anions to cations, so they compare only between sites with like neighbours, and to about 0.03 electron. In our tests an imbalance of under 0.2 electron followed the gradient poorly. In a few test crystals an s electron was worth about −19 mm/s of shift, and a p electron +1."]}, "run_times": {"this_property": ["r²SCAN single point with electric field gradients, 2 runs (11 atoms): 9 s (512 k-points) and 47 s (1,080 k-points) on 16 vCPUs.", "r²SCAN single point (11 atoms, 512 k-points): 15 s on 16 vCPUs (AMD EPYC).", "Together these used 19 vCPU-minutes."]}}